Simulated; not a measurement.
{"formula": "Ca3Ir2Si4", "space_group": "C2/m", "property": "Bader charges", "method": {"name": "r²SCAN, with Bader's analysis of the density", "program": "our DFT code", "known_error": "In our tests on over 100 crystals, our DFT code's and VASP's mean charges of an element differed by 0.01 e in the median, and by about 0.3 e at most, in perchlorates, where our DFT code's match a calculation with all the electrons."}, "notes": ["Sites are numbered by element in the order of the structure's list, and are given only where an element's atoms differ by 0.05 e or more.", "A Bader charge is not an oxidation state: in a salt it's usually smaller, and in an alloy it also counts how the atoms share the space.", "Our own script averages the atoms' charges, and gives any maximum of the density on a bond between two like atoms of a non-metal or metalloid to those atoms.", "Electrons between the atoms, as in an electride, count as an atom's unless the density has a maximum there.", "The values leave out spin–orbit coupling."], "structure": {"cell": {"a": 11.078, "b": 4.142, "c": 8.019, "beta": 106.98}, "sites": [["Ca", "2a", 0, 0, 0], ["Ca", "4i", 0.3933, 0, 0.3068], ["Ir", "4i", 0.307, 0, 0.6424], ["Si", "4i", 0.111, 0, 0.409], ["Si", "4i", 0.2715, 0, 0.9197]], "relaxed_in": "r²SCAN", "starting_structure": "a calculated one from the Alexandria database"}, "values": {"mean_charges_e": {"Ca": 1.36, "Ir": -2.01, "Si": -0.02}, "charges_of_unlike_sites_e": {"Si1": 0.45, "Si2": -0.48}, "mean_basin_volumes_Å3": {"Ca": 13.5, "Ir": 27.3, "Si": 20.2}}, "ground_state": {"method": "r²SCAN", "program": "our DFT code", "energy_above_hull_meV_per_atom": 68, "magnetic_order": "none"}, "run_times": {"this_property": ["Our DFT code, r²SCAN single point with Bader charges (9 atoms, 576 k-points): 12 s on 16 vCPUs (AMD EPYC)."]}}